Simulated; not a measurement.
{"formula": "Ca6LaZn2", "space_group": "C2/m", "property": "magnetic ground state among collinear orders", "method": {"name": "r²SCAN", "program": "dft", "known_error": "On metals with no moment on V to Ni or in an f shell in our tests, it told rightly whether a magnet has a net moment or is an antiferromagnet in 4 of 7, gave moments to 7 of 18 that have no magnetic order, and made weak magnets' moments several times too large. Its competing phases and elements may have used any of our builds. Put on one zero, their energies agreed within 0.13 meV per atom in nine of ten, but about one magnetic run in fifty ended in another state."}, "notes": ["The moments are spins alone, and a site's is that within a sphere whose radius is about 0.4 of its atom's shortest bond.", "A label such as Ca2 counts that element's sites, in the structure's order.", "r²SCAN can give a metal moments that are too large, or that the real one lacks, and can choose the wrong order."], "caution": "Some of these results are doubtful; see the notes after them.", "values": {"magnetic_order": "antiferromagnetic", "kind_of_order_is_decided_in_this_method": false, "net_moment_μB_per_formula_unit": 0.0, "site_moments_μB": {"Ca2": [0.03, -0.03], "La": [0.21, -0.21]}, "list_of_orders": [{"order": "the ground state's order (spins opposed in none of the La–La pairs at 3.75 Å, none at 6.99 Å and all at 12.56 Å)", "energy_meV_per_magnetic_atom": -2.1}, {"order": "parallel spins", "energy_meV_per_magnetic_atom": 0}, {"order": "spins opposed in none of the La–La pairs at 3.75 Å, all at 6.99 Å and all at 12.56 Å", "energy_meV_per_magnetic_atom": 13.9}, {"order": "spins opposed in half of the La–La pairs at 3.75 Å, 1/4 at 6.99 Å and 1/4 at 12.56 Å", "energy_meV_per_magnetic_atom": 28}]}, "structure": {"cell": {"a": 13.461, "b": 3.77, "c": 13.125, "beta": 111.4}, "sites": [["Ca", "4i", 0.0462, 0, 0.3118], ["Ca", "4i", 0.3059, 0, 0.1267], ["Ca", "4i", 0.3298, 0, 0.4066], ["La", "2a", 0, 0, 0], ["Zn", "4i", 0.3398, 0, 0.8006]], "relaxed_in": "r²SCAN", "starting_structure": "a calculated one from the Alexandria database"}, "ground_state": {"method": "r²SCAN", "program": "dft", "energy_above_hull_meV_per_atom": 63}, "notes_on_the_results": {"notes": ["By their coarse meshes of k-points, the list's energies can be several meV off.", "The magnetic order is undecided, since the lowest states are too close to rank with confidence. One of them has a net moment of 0.7 μB per formula unit, and the values are for another. Spins are parallel out to 11.58 Å, and opposed in all of the La–La pairs at 12.52 Å and in all at 13.12 Å. The spins form alternating (001) layers, 12.2 Å apart.", "This is the lowest state found from seven collinear starts. The list's distances and energies, per La, are from rougher runs with fewer k-points, on the structure relaxed from parallel spins. With the two compared states relaxed and with the full k-points, this state lies 3.7 meV per La below parallel spins. The list leaves out the state without moments, which lies at +49."]}}